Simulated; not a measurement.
{"formula": "NbIrTe4", "space_group": "Pmn2_1", "property": "plasma frequency and Fermi velocity", "method": {"name": "r²SCAN+rVV10", "program": "The DFT code and BoltzTraP2 26.3.1", "known_error": "In our tests on 28 metals, its plasma frequencies missed the measured ones by 13% in the median and were mostly too high, most of all in the magnets Fe and FeSn, at 1.7 and 2.6 times the measured."}, "notes": ["BoltzTraP2 interpolated the bands from 1073 irreducible k-points. The sums over the Fermi surface are at 300 K, without spin–orbit coupling. The plasma frequency is Drude's, unscreened. All electrons are taken to have one mean free path λ, which isn't calculated. Correlations that make electrons heavier are left out."], "caution": "Some of these results are doubtful; see the notes after them.", "values": {"plasma_frequency_eV": 1.07, "rms_fermi_velocity_1e5_m_per_s": 2.74, "resistivity_times_mean_free_path_1e-16_ohm_m2": 129, "lowest_plasma_frequency_eV": 0.6, "highest_plasma_frequency_eV": 1.54, "resistivity_times_mean_free_path_along_best_axis_1e-16_ohm_m2": 63.9, "resistivity_times_mean_free_path_along_worst_axis_1e-16_ohm_m2": 323}, "structure": {"cell": {"a": 3.799, "b": 12.605, "c": 13.333}, "sites": [["Ir", "2a", 0, 0.0348, 0], ["Ir", "2a", 0, 0.2525, 0.4929], ["Nb", "2a", 0, 0.5549, 0.0047], ["Nb", "2a", 0, 0.7697, 0.4915], ["Te", "2a", 0, 0.0642, 0.3972], ["Te", "2a", 0, 0.1758, 0.8494], ["Te", "2a", 0, 0.3502, 0.1072], ["Te", "2a", 0, 0.391, 0.6468], ["Te", "2a", 0, 0.5655, 0.3916], ["Te", "2a", 0, 0.6946, 0.8563], ["Te", "2a", 0, 0.8466, 0.0949], ["Te", "2a", 0, 0.9135, 0.6365]], "relaxed_in": "r²SCAN+rVV10", "starting_structure": "a calculated one from the Materials Project"}, "ground_state": {"method": "r²SCAN+rVV10", "program": "dft", "energy_above_hull_meV_per_atom": 0, "magnetic_order": "none"}, "notes_on_the_results": {"notes": ["The plasma frequency is 1.54 eV along a, 0.83 along c and 0.60 along b, with a root mean square of 1.07. On their own k-mesh, these sums have 0.15 states per eV and atom at the Fermi level.", "The resistivity times λ is 63.9 × 10⁻¹⁶ Ω m² along a, 222 along c and 323 along b, with a harmonic mean of 129.", "In this method it has few carriers, whose number rests on a slight overlap of the bands, so these figures are only rough."]}, "run_times": {"this_property": ["r²SCAN+rVV10 single point with band energies, 10 runs (24 atoms, 108 k-points): from 59 s (bands at 32 k-points) to 5.7 min (bands at 536 k-points) on 16 vCPUs (AMD EPYC), summing to 37 min.", "BoltzTraP2, band interpolation and Boltzmann transport, 5 runs (24 atoms, 8 bands): from 2 s (162 irreducible k-points) to 10 s (1,073 irreducible k-points) on 4 vCPUs (AMD EPYC), summing to 22 s.", "Together these used 9.8 vCPU-hours."]}}